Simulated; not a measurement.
{"formula": "Ir0.5Rh0.5Si", "space_group": "Pnma", "property": "random alloy", "of": {"alloy": "Ir1-xRhxSi", "x": 0.5}, "method": {"name": "r²SCAN on a special quasirandom cell of 64 atoms, at 0 K and without the entropy of mixing", "program": "The DFT code, and icet 4.0 for the arrangement", "known_error": "We have no test on such alloys, and in our tests on eight alloys of two metals, the mixing energy missed the measured or fitted one by 17 meV per atom on average, and by 48 in Cu–Au."}, "notes": ["Neither end member was found to have moments, and the cell was calculated without spin.", "The formation energy is relative to fcc Ir, fcc Rh and diamond Si.", "Our list of phases has no other structure of this formula, so none was compared."], "values": {"mixing_energy_meV_per_atom": -8.3, "interaction_parameter_eV_per_shared_site": -0.066, "formation_energy_eV_per_atom": -0.797, "density_g_per_cm3": 10.51, "volume_Å3_per_atom": 13.88, "volume_above_vegards_law_percent": -0.1}, "structure": {"cell": {"a": 5.552, "b": 3.165, "c": 6.319}, "sites": [[{"Ir": 0.5, "Rh": 0.5}, "4c", 0.0023, 0.25, 0.2038], ["Si", "4c", 0.183, 0.25, 0.5599]], "relaxed_in": "r²SCAN", "starting_structure": "one between the relaxed IrSi and RhSi, both begun in the structure of IrSi, which is a measured one from the Crystallography Open Database"}, "ground_state": {"method": "r²SCAN", "program": "dft", "energy_above_hull_meV_per_atom": 0}, "notes_on_the_results": {"notes": ["Among measured and predicted phases the hull is of RhIr3Si4 (Pm) and RhSi (Pnma), and lies 4 meV per atom below the end members in this structure, from which the mixing energy is taken. The alloy lies below that hull.", "The mixing energy takes the end members on the cell's own k-points, and would be −8.4 meV per atom with them on their usual meshes. In our tests on small cells of metals, the k-points left errors of up to 4 meV per atom in the mixing energy.", "The structure is the supercell's average, in IrSi's symmetry, and the atoms lie up to 0.06 Å from its sites. A learned potential took the relaxation's first steps, and DFT finished it."]}, "run_times": {"this_property": ["r²SCAN single point, 12 runs (8 atoms): from 6 s (320 k-points, spin-polarised, light settings) to 20 s (1,000 k-points) on 4 vCPUs, summing to 2.6 min.", "r²SCAN single point (64 atoms, 5×5×5 k-mesh): 4.0 min on 16 vCPUs (AMD EPYC).", "r²SCAN relaxation (8 atoms, 320 k-points, 9 steps): 10 s on 4 vCPUs (AMD EPYC 9R45).", "r²SCAN relaxation, 2 runs: 9 s (8 atoms, 360 k-points, 6 steps) and 4.5 min (64 atoms, 4×4×4 k-mesh, 4 steps) on 16 vCPUs (AMD EPYC).", "r²SCAN single point with band energies, 3 runs (8 atoms): from 12 s (396 k-points, bands at 35 k-points) to 20 s (400 k-points, bands at 325 k-points) on 4 vCPUs, summing to 49 s.", "r²SCAN single point with band energies, 2 runs (8 atoms, 396 k-points): 8 s (bands at 345 k-points) and 13 s (bands at 1,081 k-points) on 16 vCPUs (AMD EPYC).", "r²SCAN single point with density of states (8 atoms, 250 k-points, 2,000-point k-mesh for the density of states): 13 s on 4 vCPUs (Intel Xeon 6975P-C).", "r²SCAN+SOC single point with density of states (8 atoms, 250 k-points, 2,000-point k-mesh for the density of states): 46 s on 4 vCPUs (AMD EPYC 9R45).", "The learned potential PET-MAD, first guess at the structure, which DFT may not use (8 atoms): 10 s on 4 vCPUs (Intel Xeon).", "The learned potential PET-MAD, relaxations of the shaken end members, with the choice of their supercell, 2 runs: 34 s (64 atoms) and 46 s (120 atoms) on 4 vCPUs (Intel Xeon).", "HSE06 single point with band energies, 2 runs (8 atoms, bands at 11 k-points): 2.0 min (160 k-points) and 2.3 min (180 k-points) on 16 vCPUs (AMD EPYC).", "icet and the learned potential PET-MAD, search for a special quasirandom structure, and its relaxation to start DFT from (64 atoms): 47 s on 4 vCPUs (Intel Xeon).", "r²SCAN relaxation, unconverged (64 atoms, 4×4×4 k-mesh, 6 steps): 6.0 min on 16 vCPUs (AMD EPYC).", "Together these used 5.6 vCPU-hours.", "Of these, the runs added for a random alloy's supercell (methods run: r²SCAN, a learned potential, HSE06) used 5.6 vCPU-hours.", "A calculation may also rest on runs that weren't added for it.", "Its runs, timed or not, include those on its pure end members."]}}